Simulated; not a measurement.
{"formula": "BaSn2O3", "space_group": "C2/c", "property": "quasiparticle band gap", "method": {"name": "G₀W₀ from r²SCAN, without phonons or spin–orbit coupling, but for the values that name the coupling", "program": "dft", "known_error": "In our tests on 25 oxides such as SnO₂, CaO and LaAlO₃, G₀W₀ from r²SCAN missed 12 measured band gaps by 0.4 eV on average, either way, and lay 0.3 above 13 edges of absorption."}, "notes": ["For the gap with spin–orbit coupling, each band edge is moved as the coupling moves it in r²SCAN.", "Excitons absorb light below this gap: by some tens of meV in a covalent semiconductor, by up to several tenths of an eV in an oxide, and by 1 to 4 eV where molecular ions or separate groups, such as NO₂⁻ or VO₄³⁻, hold them.", "The DFT code gives the quasiparticle levels, and our own scripts extrapolate them in plane waves and k-points and interpolate them onto a denser mesh of k-points.", "Coordinates of k are in the reciprocal axes of the conventional cell."], "values": {"band_gap_eV": 2.29, "gap_type": "indirect", "valence_top_at": "near k = (0.16, 0.05, 0.02)", "conduction_bottom_at": "zone-boundary point k = (0.5, 0.5, −0.5)", "least_direct_gap_eV": 2.73, "least_direct_gap_at": "near k = (0.37, 0.46, 0.07)", "numerical_error_eV": 0.07, "quasiparticle_weight_at_valence_top": 0.78, "quasiparticle_weight_at_conduction_bottom": 0.79, "gap_between_the_same_states_in_r²SCAN_eV": 1.37, "gap_between_the_same_states_with_bare_exchange_eV": 6.3, "band_gap_with_spin_orbit_eV": 2.29, "least_direct_gap_with_spin_orbit_eV": 2.72}, "structure": {"cell": {"a": 5.69, "b": 10.82, "c": 8.152, "beta": 90.81}, "sites": [["Ba", "4e", 0, 0.0125, 0.25], ["Sn", "8f", 0.0063, 0.3238, 0.5066], ["O", "4e", 0, 0.6285, 0.25], ["O", "8f", 0.1341, 0.1418, 0.5189]], "relaxed_in": "r²SCAN", "starting_structure": "a calculated one from the Open Quantum Materials Database"}, "ground_state": {"method": "r²SCAN", "program": "dft", "energy_above_hull_meV_per_atom": 83, "band_gap_eV": 1.38, "band_gap_with_spin_orbit_eV": 1.37, "magnetic_order": "none"}, "notes_on_the_results": {"notes": ["On 45 k-points, with the screening and the empty bands cut off at 100 eV, G₀W₀'s gap is an unconverged 2.13 eV. Extrapolating the mesh, from 24 and 45 points, changes that by 0.00 eV. Extrapolating the basis, by runs with harder PAW files and cutoffs of up to 260 eV on a coarser mesh, and by a remainder that is fitted to higher cutoffs in small cells, changes it by +0.16 eV. An edge lies between the mesh's points, where the correction is interpolated. The numerical error is about ±0.07 eV, mostly from the basis.", "Spin–orbit coupling changes r²SCAN's gap by under 0.02 eV."]}, "run_times": {"this_property": ["G₀W₀@r²SCAN quasiparticle energies with their ground state, 3 runs (12 atoms): from 12 s (24 k-points, 626 bands, 100 eV screening cutoff) to 34 s (45 k-points, 626 bands, 100 eV screening cutoff) on 16 vCPUs (AMD EPYC), summing to 78 s.", "G₀W₀@r²SCAN quasiparticle energies with their ground state, 3 runs (12 atoms, 4 k-points): from 14 s (626 bands, 100 eV screening cutoff) to 53 s (1,280 bands, 165 eV screening cutoff) on 4 vCPUs (AMD EPYC), summing to 92 s.", "r²SCAN single point with band energies, 2 runs (12 atoms, 45 k-points): 8 s (bands at 2 k-points) and 12 s (bands at 21 k-points) on 4 vCPUs (AMD EPYC).", "r²SCAN+SOC single point with band energies (12 atoms, 45 k-points, with a search for the band edges over many further k-points): 19 s on 16 vCPUs (AMD EPYC).", "Together these used 33 vCPU-minutes."]}}